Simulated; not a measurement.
{"formula": "ScSiTe3", "space_group": "P-31m", "property": "point defect", "of": {"defect": "As on Te's site"}, "method": {"name": "r²SCAN+rVV10 supercell at one k-point, searched from several starting structures in PBEsol, corrected for its size, and set against HSE06's band edges", "program": "VASP 6.6.1, with our DFT code for the band edges and the permittivity, and pydefect 0.10.1 for the correction", "known_error": "Twenty-four acceptors' levels were 0.26 eV from measured ones on average, and mostly too deep; formation energies were 0.5 eV off for Schottky and Frenkel pairs, nearly all in halides, and a like calculation of neutral oxygen vacancies was 0.8 eV off."}, "notes": ["Charges from +1 to −1 were calculated, in a supercell of 50 atoms whose images lie 10.0 Å apart. There, at one mean-value k-point, away from Γ, VASP relaxed eight defect structures with PBEsol, and then, with r²SCAN+rVV10, the best at each charge that the defect held. A relaxation stops, often at its first step in the second functional, once it is predicted to gain under 4 meV more in the first or 8 meV in the second, and that gain is counted. One that runs out of steps may have up to 50 meV left. The size correction (after Kumagai and Oba) uses a static permittivity of 7.0 to 15.7 by axis.", "The remaining notes are on the crystal's structure and ground state.", "Without spin–orbit coupling, a narrow gap in r²SCAN+rVV10 of a compound of Sb, Te, Hg or Tl can be too wide as well as too narrow.", "With spin–orbit coupling a gap in r²SCAN+rVV10 is usually too narrow, so it needn't be nearer the real one than the gap without."], "caution": "Some of these results are doubtful; see the notes after them.", "values": {"host_band_gap_eV": 1.24, "stable_charges": [0, -1], "transition_levels": [{"charges": "0/-1", "above_valence_band_eV": 0.11, "below_conduction_band_eV": 1.13, "kind": "probably a shallow acceptor"}], "formation_energy_with_fermi_level_at_valence_band_top_eV": {"0": 1.64, "-1": 1.76}, "formation_energy_with_fermi_level_in_mid_gap_eV": 1.14, "growth_for_these_energies": {"favours_the_defect": "most", "chemical_potentials_from_elements_at_0_K_eV": {"As": -0.09, "Te": -0.18}, "in_equilibrium_with": ["solid Sc₂Te₃ from the Materials Project", "solid SiAs (structure by analogy)", "solid SiAs₂ from the Materials Project"]}, "unpaired_electrons": {"0": 1, "-1": 0}}, "structure": {"cell": {"a": 7.023, "c": 7.161}, "sites": [["Sc", "2c", "1/3", "2/3", 0], ["Si", "2e", 0, 0, 0.1596], ["Te", "6k", 0.3433, 0, 0.2591]], "relaxed_in": "r²SCAN+rVV10", "starting_structure": "a guess, made by putting other elements into another crystal's structure, and relaxing or resizing it with learned potentials"}, "ground_state": {"method": "r²SCAN+rVV10", "program": "our DFT code", "energy_above_hull_meV_per_atom": 0, "magnetic_order": "none"}, "notes_on_the_results": {"notes": ["Aligned by the mean electrostatic potential, HSE06's valence-band top lies 0.22 eV below r²SCAN+rVV10's, and its conduction-band bottom 0.20 eV above r²SCAN+rVV10's, whose gap is 0.82 eV with the supercell's settings. These values leave out spin–orbit coupling, which narrows the ground state's gap by 0.24 eV. Unless it is said below, a deep level stays put while those edges move, so its depth changes by that edge's shift.", "At a charge of 0 the hole has a wide orbital made of the band's own states, so that hole's energy is counted from the valence-band top, and moves with it from r²SCAN to HSE06.", "At a charge of −1, it has 1 Si at 2.29 Å and 2 Sc at 2.69 Å, where Te had 1 Si at 2.51 Å and 2 Sc at 2.96 Å. At a charge of 0, with one unpaired electron, it has 1 Si at 2.31 Å and 2 Sc at 2.72 Å, where Te had 1 Si at 2.51 Å and 2 Sc at 2.96 Å.", "The level (0/−1) is probably shallow, since nearly all of its depth is the correction for the cell's size. Only the nearest neighbours are listed, so longer bonds may be left out."]}, "run_times": {"this_property": ["Our DFT code, r²SCAN single point, 2 runs (10 atoms): 10 s (150 k-points) and 14 s (4×4×4 k-mesh) on 4 vCPUs.", "Our DFT code, r²SCAN single point with band energies (10 atoms, 81 k-points, bands at 66 k-points): 8 s on 16 vCPUs (AMD EPYC).", "Our DFT code, r²SCAN single point with band energies, 4 runs (10 atoms): from 11 s (4×4×4 k-mesh, bands at 4 k-points) to 22 s (81 k-points, bands at 35 k-points) on 4 vCPUs, summing to 62 s.", "Our DFT code, HSE06 single point with band energies (10 atoms, 4×4×4 k-mesh, bands at 4 k-points): 1.7 min on 16 vCPUs (AMD EPYC).", "Our DFT code, r²SCAN DFPT Γ-point phonons, permittivity and Born charges with their ground state (10 atoms, 81 k-points, further k-points of its own for the field's response): 59 s on 16 vCPUs (AMD EPYC).", "pydefect, finite-size charge corrections, 7 runs: 2 to 3 s each on 4 vCPUs (AMD EPYC), summing to 19 s.", "Its runs, timed or not, include those on the perfect crystal, and any on an element, but not those behind its hull of competing phases."]}}